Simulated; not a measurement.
{"formula": "PdCrS2", "space_group": "P6_3/mmc", "property": "magnetocrystalline anisotropy and orbital moments", "method": {"name": "r²SCAN with spin–orbit coupling, in the projected form, by second variation, summed by tetrahedra", "program": "dft", "known_error": "On 20 ferromagnetic metals in our tests, given their measured structures and orders, it had the measured easy direction for 16 and the anisotropy constant within a factor of two for 10, but another order can reverse its sign. r²SCAN has no unique form for spins that can tilt. On 60 random magnets with small cells, in the DFT code but with smearing, older PAW data and coarser k-meshes, the spin–orbit part in its multicollinear form, which we trust less, differed from the projected form's by a median of 21%, and had the other sign for 6. In the projected form, second variation came within 10% of self-consistent runs for 56 of the 58 of those that had both."}, "notes": ["The anisotropy is for 0 K, and includes the dipolar energy. We haven't tested the orbital moments against measurements.", "The remaining notes are on the crystal's structure and ground state.", "Without a U, r²SCAN can turn an insulating sulfide or selenide with moments into a metal, as r²SCAN did GaV₄S₈ in our tests, though most such metals had no gap in HSE06 either.", "r²SCAN can give a metal moments that are too large, or that the real one lacks, and can choose the wrong order."], "caution": "The crystal's structure or ground state is in some doubt; see the notes after the results.", "structure": {"cell": {"a": 3.189, "c": 14.827}, "sites": [["Pd", "2a", 0, 0, 0], ["Cr", "2c", "1/3", "2/3", 0.25], ["S", "4e", 0, 0, 0.1536]], "relaxed_in": "r²SCAN", "starting_structure": "a calculated one from the Alexandria database"}, "values": {"anisotropy_constant_MJ_per_m3": 0.094, "anisotropy_energy_meV_per_magnetic_atom": 0.038, "easy_axis": "[120]", "hard_axis": "c", "direction_is_clear_of_the_k_point_error": true, "orbital_moments_μB": {"spins along [120]": {"Cr": -0.012}, "spins along a": {"Cr": -0.008}}}, "ground_state": {"method": "r²SCAN", "program": "dft", "energy_above_hull_meV_per_atom": 216, "magnetic_order": "antiferromagnetic"}, "notes_on_the_results": {"notes": ["In the calculated order, spins are opposed in 2/3 of the Cr–Cr pairs at 3.19 Å. The real crystal's pattern can be another.", "Spin–orbit coupling is added to the collinear state by second variation. In r²SCAN the spin moments within atomic spheres are Cr ±2.05, S ±0.04 μB.", "The easiest direction is [120]. Spins along a cost 0.0385 meV per magnetic atom more, and along c, the hardest, 0.1731. The barrier between the first two is K = 0.094 MJ/m³, to within about 0.009 from the k-points and how they are summed. The order has less symmetry than the crystal, and this is for the domain whose spins are reversed by the shortest step along [110] and kept by that along a.", "In meV per magnetic atom, the energy along a less that along [120] is made of +0.072 from spin–orbit coupling in second variation with smearing, +0.005 from removing the smearing and −0.039 from the dipolar fields between the atoms (without a sample's shape). Half the change in each element's spin–orbit energy is Pd +0.035, Cr +0.025, S +0.011. That splits what two elements cause together equally between them, and would add up to the first part if second order were exact.", "Orbital moments are means over a site's atoms, projected on orthogonalised (Löwdin) atomic orbitals, in second variation, and positive where parallel to the atom's spin.", "The dipolar part is summed over the spin density of the run without spin–orbit coupling. It leaves out each atom's field on itself, taking an atom to be all the points that lie nearest to it. With touching spheres as the atoms, it would be −0.038 meV per magnetic atom, in place of −0.039.", "In its projected form, r²SCAN sees the spin density only along the direction that is being tested, so a tilt of the spins away from that direction has no exchange field.", "The finest k-mesh has 1,728 points. The directions' energies are summed on it by tetrahedra, which have no smearing but converge more slowly with the k-mesh. The density, the spin and orbital moments and the elements' shares have a Gaussian smearing of 0.1 eV. The PAW data and the cutoff, of 528 eV, are the defaults of the DFT code.", "The remaining notes are on the crystal's structure and ground state.", "In its magnetic order, a distortion strains the crystal by up to 0.9% and shifts atoms by up to 0.03 Å, which is averaged out in the structure that is given."]}, "run_times": {"this_property": ["r²SCAN single point (16 atoms, 216 k-points, spin-polarised): 90 s on 8 vCPUs (Intel Xeon).", "NumPy and SciPy, dipolar sum over the spin density: 16 s on 8 vCPUs (Intel Xeon).", "r²SCAN single point with force-theorem magnetic anisotropy, continued from the converged state (16 atoms, 216 k-points, 1,728-point k-mesh for the non-self-consistent bands, spin-polarised): 14 min on 8 vCPUs (Intel Xeon).", "Together these used 2.1 vCPU-hours."]}}